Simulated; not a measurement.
{"formula": "SrBi2Ta2O9", "space_group": "Cmc2_1", "property": "point defect", "of": {"defect": "Pb on Bi's site"}, "method": {"name": "HSE06 supercell at one k-point, with the atoms relaxed from where r²SCAN left them after a search in PBEsol, and corrected for its size, with r²SCAN's changes of energy in a larger supercell of 252 atoms", "program": "VASP 6.6.1, with our DFT code for the band gap and the permittivities, and pydefect 0.10.1 for the correction", "known_error": "Only two deep acceptors' levels were checked, which were 0.06 and 0.13 eV deeper than measured; those tests had no larger supercell and no relaxation in the hybrid."}, "notes": ["Charges from +1 to −1 were calculated, in a supercell of 112 atoms whose images lie 11.1 Å apart. There, at one mean-value k-point, away from Γ, VASP relaxed 15 defect structures with PBEsol, and then, with r²SCAN, the best at each charge that the defect held. A relaxation stops, often at its first step in the second functional, once it is predicted to gain under 4 meV more in the first or 8 meV in the second, and that gain is counted. One that runs out of steps may have up to 50 meV left. The size correction (after Kumagai and Oba) uses a static permittivity of 66 to 86 by axis.", "Spin–orbit coupling is left out, and could move a level in the 6p shell of Pb by half an eV or more, though hardly one in its 6s shell.", "Only the nearest neighbours are listed, so longer bonds may be left out.", "In such a compound of Bi and Ta, HSE06's gap may be too wide as well as too narrow, and the levels' depths err with it."], "caution": "Some of these results are doubtful; see the notes after them.", "values": {"host_band_gap_eV": 3.77, "stable_charges": null, "transition_levels": [{"charges": "+1/-1", "above_valence_band_eV": null, "below_conduction_band_eV": null}]}, "structure": {"cell": {"a": 25.136, "b": 5.553, "c": 5.558}, "sites": [["Sr", "4a", 0, 0.2479, 0], ["Bi", "8b", 0.1999, 0.2819, 0.0865], ["Ta", "8b", 0.0833, 0.2521, 0.4971], ["O", "4a", 0, 0.2068, 0.4828], ["O", "8b", 0.0675, 0.491, 0.7453], ["O", "8b", 0.0836, 0.0132, 0.2252], ["O", "8b", 0.1567, 0.317, 0.4772], ["O", "8b", 0.2502, 0.0203, 0.2954]], "relaxed_in": "r²SCAN", "starting_structure": "a measured one from the Crystallography Open Database"}, "ground_state": {"method": "r²SCAN", "program": "our DFT code", "energy_above_hull_meV_per_atom": 0, "magnetic_order": "none"}, "notes_on_the_results": {"notes": ["VASP then relaxed the perfect cell and four of the defect's structures in HSE06, on the same lattice. The perfect cell's atoms moved by up to 0.05 Å, which gained 0.14 eV, and the defect's structures were given the same moves beforehand. The valence-band top is the perfect cell's highest level, moved by r²SCAN's step from its k-point to the true top. The gap of 3.77 eV is HSE06's by our DFT code on r²SCAN's structure, plus the 0.02 eV by which relaxing widened it at the cell's k-point. These values leave out spin–orbit coupling, which narrows the ground state's gap by 0.02 eV.", "The study in r²SCAN has these doubts. At a charge of +1, but for the move of the valence-band top to HSE06's, holes are bound hardly more deeply than in the perfect crystal, if at all, and may lie on the host. So that charge isn't counted. Whether a charge more positive than −1 is stable isn't known, since that turns on an energy that this method can't give. The hybrid started only from its structures, so a level beside a charge of +1 isn't settled here either.", "With r²SCAN, VASP also relaxed the states that are stable or nearly so in a larger supercell, of 252 atoms whose images lie 15.1 Å apart, and corrected them likewise. That changed their energies by +0.02 eV at +1, 0.00 eV at 0 and −0.02 eV at −1. HSE06 wasn't run in that cell, and its energies at those charges are given the same changes.", "As the Fermi level rises through the gap, the defect's charge seems to go from +1 to −1. (+1/−1) isn't settled, and came out 1.22 eV above the valence-band top and 2.55 eV below the conduction-band bottom. It takes more than one electron at once (negative U), and there the charge 0 lies 0.27 eV higher.", "Counting from the valence-band top, the study from r²SCAN's energies, in HSE06's gap of 3.75 eV on r²SCAN's structure, has (+1/−1) at 1.23 eV. Not all of that study's levels are settled.", "At a charge of −1, it has 6 O at 2.38 to 2.70 Å, where Bi had 6 O at 2.14 to 2.71 Å. At a charge of +1, it has 6 O at 2.13 to 2.44 Å, where Bi had 5 O at 2.14 to 2.55 Å.", "The defect's own relaxation in HSE06 gained 0.04 eV at +1, 0.02 eV at 0 and 0.02 eV at −1.", "The following capture's numbers are only for information, and aren't settled, since one of its two states isn't counted as stable. At a charge of 0 the defect can capture an electron from the conduction-band bottom, which frees 2.82 eV. The atoms then move, by 5.1 amu^½ Å in mass-weighted distance, and give 1.23 eV to phonons, so the emission peaks at 1.59 eV. Of that relaxation, 0.32 eV is the correction for the cell's size, mostly for the ions' polarisation beyond it. The motion and its forces are only those within the cell. By the forces that set off that motion, the phonons' mean energy is 56 meV, and so the Huang–Rhys factor is 22. That makes the band 0.62 eV wide at half its height in the cold, and 0.69 eV at 300 K. The two states' parabolas cross 0.51 eV up, which is the classical barrier to capture without light. Any error in HSE06's gap passes into these energies. This capture is at the level (0/−1), 0.95 eV above the valence-band top and 2.82 eV below the conduction-band bottom. That isn't among the levels above, since the state at a charge of 0 misses being stable by 0.27 eV where it comes nearest. In that state, with one unpaired electron and 62% of the atoms' spin on one Pb and two O, it has 6 O at 2.20 to 2.67 Å, where Bi had 6 O at 2.14 to 2.71 Å.", "The remaining notes are on the crystal's structure and ground state.", "Without spin–orbit coupling, a wide gap in r²SCAN of an oxide of Bi is typically within about 10% of the measured edge of absorption."]}, "run_times": {"this_property": ["Our DFT code, r²SCAN single point (28 atoms, 36 k-points): 13 s on 4 vCPUs (AMD EPYC).", "Our DFT code, HSE06 single point with band energies (28 atoms, 36 k-points, bands at 3 k-points): 3.7 min on 16 vCPUs (AMD EPYC).", "Our DFT code, r²SCAN single point with band energies (28 atoms, 72 k-points, bands at 4 k-points): 10 s on 16 vCPUs (AMD EPYC).", "Our DFT code, r²SCAN DFPT Γ-point phonons, permittivity and Born charges with their ground state (28 atoms, 48 k-points, further k-points of its own for the field's response): 2.9 min on 16 vCPUs (AMD EPYC).", "pydefect, finite-size charge corrections, 28 runs: 2 to 4 s each on 4 vCPUs, summing to 73 s.", "Its runs, timed or not, include those on the perfect crystal, and the semilocal search for the defect's structures."]}}